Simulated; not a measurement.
{"formula": "RhIrZnGe", "space_group": "F-43m", "property": "plasma frequency and Fermi velocity", "method": {"name": "r²SCAN", "program": "The DFT code and BoltzTraP2 26.3.1", "known_error": "In our tests on 28 metals, its plasma frequencies missed the measured ones by 13% in the median and were mostly too high, most of all in the magnets Fe and FeSn, at 1.7 and 2.6 times the measured."}, "notes": ["BoltzTraP2 interpolated the bands from 328 irreducible k-points. The sums over the Fermi surface are at 300 K, without spin–orbit coupling. The plasma frequency is Drude's, unscreened. All electrons are taken to have one mean free path λ, which isn't calculated. Correlations that make electrons heavier are left out."], "values": {"plasma_frequency_eV": 4.87, "rms_fermi_velocity_1e5_m_per_s": 5.21, "resistivity_times_mean_free_path_1e-16_ohm_m2": 14.1}, "structure": {"cell": {"a": 6.019}, "sites": [["Rh", "4a", 0, 0, 0], ["Ir", "4b", 0.5, 0.5, 0.5], ["Zn", "4c", 0.25, 0.25, 0.25], ["Ge", "4d", 0.75, 0.75, 0.75]], "relaxed_in": "r²SCAN", "starting_structure": "a calculated one from the Alexandria database"}, "ground_state": {"method": "r²SCAN", "program": "dft", "energy_above_hull_meV_per_atom": 74, "magnetic_order": "none"}, "notes_on_the_results": {"notes": ["On their own k-mesh, these sums have 0.46 states per eV and atom at the Fermi level."]}, "run_times": {"this_property": ["r²SCAN single point with band energies, 5 runs (4 atoms, 9×9×9 k-mesh): from 8 s (bands at 56 k-points) to 19 s (bands at 320 k-points) on 4 vCPUs (AMD EPYC), summing to 64 s.", "BoltzTraP2, band interpolation and Boltzmann transport, 3 runs (4 atoms, 4 bands): from 10 s (145 irreducible k-points) to 13 s (328 irreducible k-points) on 4 vCPUs (AMD EPYC), summing to 34 s.", "Together these used 6.5 vCPU-minutes."]}}